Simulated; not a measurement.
{"material": "amorphous Sb₁₆As₁₄Se₇₀", "nominal_atomic_percent": {"As": 14.0, "Sb": 16.0, "Se": 70.0}, "how_its_cells_were_made": "A learned potential (a NEP) cooled 6 melts of about 100 atoms (starting temperature 1200 K) at 0.7 K/ps, under 0.3 GPa, and another, PET-MAD, annealed them. VASP, in r²SCAN+rVV10 without spin, then relaxed each glass's atoms and volume at 0 K. The melts were cooled under a load, which was chosen to bring six trial glasses near their measured densities. So fast a quench leaves more disorder than a real glass has, and the composition may really crystallise or unmix.", "cells": 6, "density": {"method": "The volume that VASP's r²SCAN+rVV10 gave after the learned potential's quench.", "known_error": "It was about 4% under the measured density in 32 chalcogenide glasses and films.", "g_per_cm3": 4.76}, "thermal_conductivity": {"method": "Calculated by the harmonic theory of Allen and Feldman, in r²SCAN+rVV10 without spin, by our plane-wave PAW DFT code. That relaxed each cell's atoms again at its volume, to 0.003 eV/Å, and found its force constants by perturbation theory, at 300 eV and Γ. They were interpolated to 4×4×4 wavevectors, with the long-ranged forces of the Born charges. Those forces are left out in cells 1, 2, 3 and 5, where the filled and empty levels at that k-point, which may be a defect's, lie within 0.5 eV, and the levels there are smeared by 0.05 eV. A mode's diffusivity sums its couplings to the others by the heat flux, and we gave that sum's delta function a Gaussian's standard deviation of 0.34 to 0.35 meV, which is four spacings of the lower half of the modes. The modes have Bose–Einstein statistics, and the structure is frozen at every temperature. Anharmonicity, the long free paths of sound waves, any electrons' heat and a film's interfaces are left out.", "known_error": "It usually reads low, and it failed its check on changes. For about 35 chalcogenide glasses and films at room temperature, it gave a median of about 0.75 of the measured value, and 0.6 to 1.15 for eight in ten. Most bulk selenides read about 0.7, as did Ge₂Sb₂Te₅, the best-measured film, while one laboratory's films and two Te-rich glasses mostly read high. It followed the changes among bulk Ge–Ga–Se glasses, but among like tellurides it did worse than assuming none. Other temperatures are unchecked, and many such glasses soften or crystallise below 600 K.", "numerical_tests": "In tests on about ten chalcogenide cells, another k-point moved the value at 300 K by up to 4%, and the recommended 500 eV by about 1% at most. Leaving out the Born charges' forces lowered it by 2 to 6%. VASP's force constants, with our own sum, gave 7% more in one cell. Twice the atoms moved GeSe₂'s by −1 ± 3%.", "cautions": ["Some of these results are doubtful; see the notes after them."], "at_300_k_w_per_m_k": 0.145, "its_standard_error_over_the_cells": 0.004, "by_cell_at_300_k_w_per_m_k": {"1": 0.136, "2": 0.13, "3": 0.149, "4": 0.151, "5": 0.146, "6": 0.159}, "thermal_diffusivity_at_300_k_mm2_per_s": 0.108, "by_temperature_w_per_m_k": {"100 K": 0.134, "150 K": 0.14, "200 K": 0.143, "250 K": 0.144, "300 K": 0.145, "400 K": 0.146, "500 K": 0.146, "600 K": 0.147}, "notes_on_the_results": {"cautions": ["In cell 6, some interpolated modes away from Γ are imaginary, and are left out."]}}, "minimum_thermal_conductivity": {"method": "Cahill and Pohl's formula, for comparison, with the speeds of sound from Voigt's averages of VASP's r²SCAN+rVV10 elastic constants. For those a learned potential proposed how the ions follow a strain.", "known_error": "It reads high. For about 35 chalcogenides, the value at 300 K was a median 1.3 times the measured one, and 1.1 to 2.1 for eight in ten. Such cells' Young's moduli average about 14% under the measured ones, so the speeds are probably a little low.", "longitudinal_and_transverse_speeds_km_per_s": [2.19, 1.19], "at_300_k_w_per_m_k": 0.26, "at_high_temperature_w_per_m_k": 0.26}, "thermodynamics": {"method": "Our harmonic sums over the same r²SCAN+rVV10 modes of our DFT code, at constant volume.", "known_error": "They weren't checked against measurements. They leave out anharmonicity, expansion, the glass transition and the configurational entropy.", "heat_capacity_j_per_g_k": {"100 K": 0.216, "150 K": 0.251, "200 K": 0.267, "250 K": 0.276, "300 K": 0.281, "400 K": 0.286, "500 K": 0.288, "600 K": 0.289}, "vibrational_entropy_at_300_k_j_per_k_and_mole_of_atoms": 44.0, "zero_point_energy_mev_per_atom": 23.7}, "vibrations": {"method": "Our sums over the same harmonic r²SCAN+rVV10 modes and Allen–Feldman diffusivities of our DFT code, with the cells pooled. A participation ratio is 1 where all atoms share a mode's energy equally.", "known_error": "They weren't checked against measurements. In four cells of various glasses, VASP's wavenumbers agreed within about 5 cm⁻¹ (root mean square). So small a cell describes the lowest band poorly, and overstates a localised mode's participation ratio.", "columns": ["per cent of the modes", "their mean diffusivity in mm²/s", "per cent of the conductivity at 300 K", "their mean participation ratio at Γ", "per cent of the infrared intensity at Γ, by the Born charges of cells 4 and 6"], "by_wavenumber_per_cm": {"0 to 20": [3.0, 0.427, 12.4, 0.45, 0.5], "20 to 40": [10.3, 0.266, 26.1, 0.5, 2.0], "40 to 60": [12.3, 0.187, 22.1, 0.49, 3.7], "60 to 80": [12.0, 0.135, 15.4, 0.45, 6.0], "80 to 100": [10.3, 0.098, 9.5, 0.41, 7.8], "100 to 120": [8.6, 0.066, 5.3, 0.31, 9.9], "120 to 140": [5.1, 0.035, 1.6, 0.19, 5.6], "140 to 160": [2.9, 0.021, 0.6, 0.08, 7.8], "160 to 180": [3.4, 0.031, 0.9, 0.09, 15.4], "180 to 200": [5.5, 0.032, 1.6, 0.15, 14.8], "200 to 220": [7.5, 0.027, 1.8, 0.17, 9.6], "220 to 240": [7.2, 0.021, 1.3, 0.14, 8.3], "240 to 260": [7.2, 0.015, 0.9, 0.11, 6.4], "260 to 280": [4.6, 0.008, 0.3, 0.08, 1.9], "280 to 300": [0.2, 0.003, 0.0, 0.04, 0.0], "300 to 320": [0.1, 0.0, 0.0, 0.02, 0.0]}}, "run_times": ["r²SCAN+rVV10 relaxation, perturbation theory and Allen–Feldman sums in our DFT code, 4 runs (100 atoms): 902 to 1,221 s each on 16 vCPUs (AMD EPYC).", "r²SCAN+rVV10 relaxation, perturbation theory with a field and Allen–Feldman sums in our DFT code, 2 runs (100 atoms): 1,020 to 1,033 s each on 16 vCPUs (AMD EPYC)."]}